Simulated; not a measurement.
{"formula": "CdS", "space_group": "F-43m", "property": "a dopant's or impurity's charge states, levels and formation energy", "of": {"defect": "interstitial Pd"}, "series": ["Guests between the atoms in CdS (F-43m)", "Pd between the atoms in different crystals"], "results": {"r²SCAN": {"method": {"name": "r²SCAN supercell at one k-point, searched from several starting structures in PBEsol, corrected for its size, and set against HSE06's band edges, with the energies of the states that are stable or nearly so from a larger supercell of 128 atoms", "program": "VASP 6.6.1 for the supercells and the alignment of the band edges, and our DFT code for the host's permittivities, gap in HSE06 and competing phases, with our own scripts for the search, the relaxations and the size correction", "known_error": "As it's run here, against 10 measured levels of interstitials (all in Si or Ge), this method was 0.08 eV off on average, or 7% of the gap (18% at worst), where guessing mid-gap is 27% off. Any that it didn't find in the gap (2) count as at its edge. That passed our mark. As it's run here, against 33 measured levels of 4d and 5d metals on a site (21 in Si or Ge), this method was 0.18 eV off on average, or 14% of the gap (35% at worst), and mostly too high, where guessing mid-gap is 26% off. Any that it didn't find in the gap (5) count as at its edge. That passed our mark. The tests of the method as it's run here weren't blind: the calculation, and our rules for which values count, were refined after results on those cases had been seen, though nothing was fitted to them. Formation energies were checked only for 8 interstitial 3d metals in Si, and were 0.43 eV (16%) from measured ones on average, and mostly too low.", "formation_energies": "They are VASP's, all lowered by 0.06 eV, which is our DFT code's difference from it on single points at a charge of 0, each with its own elements. That is because VASP's PAW files here are lighter."}, "values": {"host_band_gap_in_HSE06_eV": 2.11, "stable_charges": [2, 1, 0], "further_charges_may_be_stable": true, "transition_levels": [{"charges": "+2/+1", "above_valence_band_eV": 0.2, "below_conduction_band_eV": 1.9}, {"charges": "+1/0", "above_valence_band_eV": 0.95, "below_conduction_band_eV": 1.15}], "formation_energy_with_fermi_level_at_valence_band_top_eV": {"+3": 0.96, "+2": 0.32, "+1": 0.52, "0": 1.48}, "formation_energy_with_fermi_level_in_mid_gap_eV": 1.48, "growth_for_these_energies": {"favours_the_defect": "most", "chemical_potentials_from_elements_at_0_K_eV": {"Pd": -0.14}, "in_equilibrium_with": ["solid Pd₂Cd (structure by analogy)", "solid PdS from the Materials Project"]}, "unpaired_electrons": {"+2": 2, "+1": 1, "0": 0}, "capture_of_a_carrier": {"charge_before": 1, "captures": "electron", "zero_phonon_line_eV": 1.15, "relaxation_energy_eV": 0.35, "mean_phonon_energy_meV": 26, "huang_rhys_factor": 13.6, "classical_barrier_to_nonradiative_capture_eV": 0.46, "emission_peak_if_radiative_eV": 0.8, "emission_width_at_300_K_eV": 0.33}}, "bader_charges": {"method": "Bader's partition of r²SCAN's density in our DFT code, on VASP's structures and spins, in units of e. They are usually much smaller than formal charges.", "by_the_cell's_charge": {"+2": {"guest": 0.26, "nearest_neighbours": [{"element": "Cd", "count": 3, "mean_charge": 0.93, "in_the_perfect_crystal": 0.94}, {"element": "S", "count": 3, "mean_charge": -0.77, "in_the_perfect_crystal": -0.94}]}, "+1": {"guest": 0.13, "nearest_neighbours": [{"element": "Cd", "count": 3, "mean_charge": 0.93, "in_the_perfect_crystal": 0.94}, {"element": "S", "count": 3, "mean_charge": -0.86, "in_the_perfect_crystal": -0.94}]}, "0": {"guest": -0.1, "nearest_neighbours": [{"element": "Cd", "count": 3, "mean_charge": 0.92, "in_the_perfect_crystal": 0.94}, {"element": "S", "count": 3, "mean_charge": -0.91, "in_the_perfect_crystal": -0.94}]}}}, "second_code": {"method": "Our DFT code repeated the stable states in r²SCAN as single points on VASP's structures and spins, with its own PAW files and its own energies of the elements. It then searched each for a lower electronic state, with the spin free and the atoms held. The structures, the band edges, any change in a larger supercell and any hydrogen-like estimate are taken from the first calculation, so those aren't checked.", "levels_above_valence_band": {"(+2/+1)": {"VASP_eV": 0.2, "dft_eV": 0.2, "difference_as_percent_of_the_gap": -0.1}, "(+1/0)": {"VASP_eV": 0.95, "dft_eV": 0.95, "difference_as_percent_of_the_gap": -0.3}}, "formation_energy_from_the_elements_in_mid_gap": {"VASP_eV": 1.39, "dft_eV": 1.33, "difference_as_percent": -4.4}, "search_by_charge": {"+2": "It found no state more than 0.05 eV lower.", "+1": "It found no state more than 0.05 eV lower.", "0": "It found no state more than 0.05 eV lower."}}, "g0w0": {"method": "Our DFT code ran G₀W₀ from r²SCAN, without spin–orbit coupling, on the host's own cell, with a k-mesh of 4×4×4, and on the defect's closed shells, with the supercell's 54 sites and one k-point. A closed shell's quasiparticle gives the level with the atoms held, and our own code corrects that for the cell's size, taking its charge as a point. VASP's energy of the relaxation that follows is added where an electron leaves, and subtracted where one arrives. A level that takes several electrons at once is the mean of its steps. These levels weren't converged in the cell's size or checked against measurements, and a d or f level can depend strongly on the functional from which G₀W₀ starts.", "host's_gap_eV": 2.37, "levels": {"(+1/0)": {"r²SCAN's_level_as_percent_of_HSE06's_gap": 45, "G₀W₀'s_level_above_its_valence_band_eV": 1.19, "as_percent_of_its_gap": 50, "steps": [{"from_charge": 0, "to_charge": 1, "G₀W₀'s_level_with_the_atoms_held_eV": 0.88, "r²SCAN's_relaxation_energy_eV": 0.32, "change_in_a_larger_supercell_eV": -0.01}]}}}}, "HSE06": {"method": {"name": "HSE06 supercell at one k-point, with the atoms relaxed from where r²SCAN left them after a search in PBEsol, and also from where the other hybrid did, and corrected for its size, with r²SCAN's changes of energy in a larger supercell of 128 atoms", "program": "Our DFT code, after the semilocal runs in VASP 6.6.1, with our own scripts for the search, the relaxations and the size correction", "known_error": "As it's run here, against 9 measured levels of interstitials (all in Si or Ge), this method was 0.13 eV off on average, or 12% of the gap (28% at worst), where guessing mid-gap is 26% off. Any that it didn't find in the gap (2) count as at its edge. That missed our pass mark, since it lacked over a fifth of the levels. It gave no value for 1 more. As it's run here, against 33 measured levels of 4d and 5d metals on a site (21 in Si or Ge), this method was 0.12 eV off on average, or 10% of the gap (32% at worst), and mostly too high, where guessing mid-gap is 26% off. Any that it didn't find in the gap (6) count as at its edge. That passed our mark. The tests of the method as it's run here weren't blind: the calculation, and our rules for which values count, were refined after results on those cases had been seen, though nothing was fitted to them."}, "values": {"host_band_gap_eV": 2.11, "stable_charges": [2, 1, 0], "further_charges_may_be_stable": true, "transition_levels": [{"charges": "+2/+1", "above_valence_band_eV": 0.03, "below_conduction_band_eV": 2.07}, {"charges": "+1/0", "above_valence_band_eV": 0.94, "below_conduction_band_eV": 1.17}], "capture_of_a_carrier": {"charge_before": 1, "captures": "electron", "zero_phonon_line_eV": 1.17, "relaxation_energy_eV": 0.42, "mean_phonon_energy_meV": 27, "huang_rhys_factor": 15.3, "classical_barrier_to_nonradiative_capture_eV": 0.34, "emission_peak_if_radiative_eV": 0.75, "emission_width_at_300_K_eV": 0.36}}}, "DD-RSH-CAM": {"method": {"name": "DD-RSH-CAM supercell at one k-point, with the atoms relaxed from where r²SCAN left them after a search in PBEsol, and also from where the other hybrid did, and corrected for its size, with r²SCAN's changes of energy in a larger supercell of 128 atoms", "program": "Our DFT code, after the semilocal runs in VASP 6.6.1, with our own scripts for the search, the relaxations and the size correction", "known_error": "As it's run here, against 9 measured levels of interstitials (all in Si or Ge), this method was 0.23 eV off on average, or 20% of the gap (54% at worst), and mostly too high, where guessing mid-gap is 26% off. Any that it didn't find in the gap (2) count as at its edge. That missed our pass mark, since it lacked over a fifth of the levels. It gave no value for 1 more. As it's run here, against 31 measured levels of 4d and 5d metals on a site (21 in Si or Ge), this method was 0.17 eV off on average, or 13% of the gap (32% at worst), and mostly too high, where guessing mid-gap is 25% off. Any that it didn't find in the gap (6) count as at its edge. That passed our mark. It gave no value for 2 more. The tests of the method as it's run here weren't blind: the calculation, and our rules for which values count, were refined after results on those cases had been seen, though nothing was fitted to them."}, "values": {"host_band_gap_eV": 2.68, "stable_charges": [2, 1, 0], "further_charges_may_be_stable": true, "transition_levels": [{"charges": "+2/+1", "above_valence_band_eV": 0.19, "below_conduction_band_eV": 2.49}, {"charges": "+1/0", "above_valence_band_eV": 1.42, "below_conduction_band_eV": 1.26}], "capture_of_a_carrier": {"charge_before": 0, "captures": "hole", "zero_phonon_line_eV": 1.42, "relaxation_energy_eV": 0.44, "mean_phonon_energy_meV": 26, "huang_rhys_factor": 17.3, "classical_barrier_to_nonradiative_capture_eV": 0.54, "emission_peak_if_radiative_eV": 0.98, "emission_width_at_300_K_eV": 0.37}}}}, "agreement": "The functionals r²SCAN, HSE06 and DD-RSH-CAM agree that this defect can turn positive (a donor level), and that it is stable at a charge of +2, +1 and 0. A level counts here however deep it is, and needn't dope the crystal. Further charges may be stable in each. Of the levels that can be compared, (+2/+1) differs most: r²SCAN, HSE06 and DD-RSH-CAM put it 9%, 1% and 7% of the way up their gaps, and differ by 8% of the gap. These results aren't independent: the hybrids start from r²SCAN's structures and spins, or from each other's, and try no other charge, and r²SCAN takes HSE06's band edges.", "formation_energy_from_the_elements_in_mid_gap": {"about": "The guest comes from its element at 0 K, and any atom that it replaces returns to its own, so no compound limits their chemical potentials. The Fermi level is in the middle of HSE06's gap, and each method has its own lowest charge there. The elements have r²SCAN's structures and magnetic orders in each method, but for weak moments and moves worth under 0.05 eV, and any change that r²SCAN found in a larger supercell is added in each. Unless it's noted otherwise, the r²SCAN and rev-vdW-DF2 values are VASP's, shifted by our DFT code's difference from it on single points in r²SCAN. The HSE06 value comes from the same code and supercells as its levels, with no dispersion forces. The rev-vdW-DF2 value comes from single points in VASP on r²SCAN's structures and spins, at each charge within 0.5 eV of the lowest in r²SCAN. HSE06's and rev-vdW-DF2's formation energies haven't been checked against measurements. HSE06's value rests on elemental Pd, and a hybrid is poorly suited to a metal with partly filled d bands.", "r²SCAN": {"program": "VASP, shifted towards our DFT code", "charge": 0, "energy_eV": 1.33}, "HSE06": {"program": "our DFT code", "charge": 0, "energy_eV": 1.04, "by_charge_with_fermi_level_at_valence_band_top_eV": {"+2": 0.07, "+1": 0.1, "0": 1.04}}, "rev-vdW-DF2": {"program": "VASP, shifted towards our DFT code", "charge": 0, "energy_eV": 1.36}, "agreement": {"on_the_sign": "they agree", "spread_eV": 0.32, "spread_as_percent_of_the_mean_size": 26}}, "explaining_quantities": {"about": "These are for the first supercell, and the charges that came out stable, except those whose energy is only an estimate. Each functional relaxes from the last one's structure, and stops once it's predicted to gain under 8 meV more (16 in r²SCAN, after its first step), so distances may be a few hundredths of an Å off its own minimum, or still the last one's. One k-point can split bonds that should be equal, by as much as 6% for a soft centre in a narrow gap, and so a splitting of that size doesn't show a real distortion. A guest's move off its site may be false too. Orbitals are Kohn–Sham ones at the supercell's one k-point, which misses the band edges, and count from that functional's own valence-band top with no correction for the cell's charge, so they aren't transition levels. The nearest atoms needn't all be bonded.", "host_band_edges_on_r²SCAN's_structure_with_the_mean_potentials_aligned": {"r²SCAN": {"valence_band_top_eV": 0.0, "conduction_band_bottom_eV": 1.53}, "HSE06": {"valence_band_top_eV": -0.39, "conduction_band_bottom_eV": 1.72}}, "host_static_permittivity_in_r²SCAN_principal_values": [9.1, 9.1, 9.1], "r²SCAN": {"moments_and_shares": "within VASP's atomic spheres", "by_charge": {"+2": {"nearest_atoms_Å": {"S": [2.37, 2.37, 2.37], "Cd": [2.84, 2.84, 2.85]}, "largest_move_of_a_host_atom_Å": 0.28, "the_cell's_moment_μB": 2, "moment_on_the_guest_μB": 0.7, "highest_filled_orbital": {"eV": -0.05, "percent_on_the_guest": 9}, "lowest_empty_orbital": {"eV": 0.29, "percent_on_the_guest": 48}}, "+1": {"nearest_atoms_Å": {"S": [2.38, 2.45, 2.46], "Cd": [2.76, 2.76, 2.85]}, "largest_move_of_a_host_atom_Å": 0.22, "the_cell's_moment_μB": 1, "moment_on_the_guest_μB": 0.46, "highest_filled_orbital": {"eV": 0.27, "percent_on_the_guest": 49}, "lowest_empty_orbital": {"eV": 0.77, "percent_on_the_guest": 55}}, "0": {"nearest_atoms_Å": {"S": [2.49, 2.49, 2.51], "Cd": [2.71, 2.72, 2.73]}, "largest_move_of_a_host_atom_Å": 0.11, "the_cell's_moment_μB": 0, "highest_filled_orbital": {"eV": 0.81, "percent_on_the_guest": 63}, "lowest_empty_orbital": {"eV": 2.42, "percent_on_the_guest": 4}}}}, "HSE06": {"moments_and_shares": "Hirshfeld's and Voronoi's, in our DFT code", "by_charge": {"+2": {"nearest_atoms_Å": {"S": [2.34, 2.34, 2.34], "Cd": [2.87, 2.87, 2.87]}, "largest_move_of_a_host_atom_Å": 0.3, "the_cell's_moment_μB": 2, "moment_on_the_guest_μB": 0.79, "highest_filled_orbital": {"eV": -0.1, "percent_on_the_guest": 3}, "lowest_empty_orbital": {"eV": 0.94, "percent_on_the_guest": 37}}, "+1": {"nearest_atoms_Å": {"S": [2.37, 2.44, 2.44], "Cd": [2.77, 2.78, 2.88]}, "largest_move_of_a_host_atom_Å": 0.22, "the_cell's_moment_μB": 1, "moment_on_the_guest_μB": 0.52, "highest_filled_orbital": {"eV": 0.13, "percent_on_the_guest": 29}, "lowest_empty_orbital": {"eV": 1.6, "percent_on_the_guest": 47}}, "0": {"no_atom_moved_in_this_functional": true, "nearest_atoms_Å": {"S": [2.49, 2.49, 2.51], "Cd": [2.71, 2.72, 2.73]}, "largest_move_of_a_host_atom_Å": 0.11, "the_cell's_moment_μB": 0, "highest_filled_orbital": {"eV": 0.71, "percent_on_the_guest": 43}, "lowest_empty_orbital": {"eV": 3.03, "percent_on_the_guest": 2}}}}, "DD-RSH-CAM": {"moments_and_shares": "Hirshfeld's and Voronoi's, in our DFT code", "by_charge": {"+2": {"nearest_atoms_Å": {"S": [2.33, 2.33, 2.33], "Cd": [2.89, 2.89, 2.89]}, "largest_move_of_a_host_atom_Å": 0.31, "the_cell's_moment_μB": 2, "moment_on_the_guest_μB": 0.89, "highest_filled_orbital": {"eV": -0.14, "percent_on_the_guest": 1}, "lowest_empty_orbital": {"eV": 1.67, "percent_on_the_guest": 40}}, "+1": {"nearest_atoms_Å": {"S": [2.41, 2.48, 2.48, 3.0], "Cd": [2.84, 2.84, 2.99]}, "largest_move_of_a_host_atom_Å": 0.2, "the_cell's_moment_μB": 1, "moment_on_the_guest_μB": 0.68, "highest_filled_orbital": {"eV": -0.09, "percent_on_the_guest": 4}, "lowest_empty_orbital": {"eV": 2.68, "percent_on_the_guest": 57}}, "0": {"nearest_atoms_Å": {"S": [2.48, 2.48, 2.51], "Cd": [2.7, 2.72, 2.72]}, "largest_move_of_a_host_atom_Å": 0.1, "the_cell's_moment_μB": 0, "highest_filled_orbital": {"eV": 0.64, "percent_on_the_guest": 39}, "lowest_empty_orbital": {"eV": 3.64, "percent_on_the_guest": 2}}}}}, "structure": {"host": {"relaxed_in": "r²SCAN", "relaxed_by": "our DFT code", "cell": {"a": 5.878}, "sites": [["Cd", "4a", 0, 0, 0], ["S", "4c", 0.25, 0.25, 0.25]], "starting_structure": "a measured one from the Crystallography Open Database"}, "defect_in_r²SCAN": {"supercell_vectors_Å": [[-8.816, 0.0, 8.816], [0.0, 8.816, 8.816], [-8.816, 8.816, 0.0]], "the_16_nearest_atoms_from_the_guest_by_charge_Å": {"+2": [["S", -0.98, -1.92, -0.98], ["S", -1.0, 0.98, 1.91], ["S", 1.91, 0.99, -1.0], ["Cd", 0.43, 2.77, 0.43], ["Cd", 0.44, -0.43, -2.78], ["Cd", -2.78, -0.43, 0.44], ["S", 1.94, -1.94, 1.94], ["Cd", 3.45, -0.48, 0.49], ["Cd", 0.49, -0.48, 3.45], ["Cd", 0.5, -3.46, 0.5], ["S", -1.08, 4.01, -1.08], ["S", -4.03, 1.05, -1.08], ["S", -1.08, 1.06, -4.03], ["Cd", -2.51, 2.5, -2.51], ["S", 1.95, 3.97, 1.95], ["S", 1.94, -1.96, -3.99]], "+1": [["S", -1.02, -1.89, -1.03], ["S", -1.0, 1.12, 1.94], ["S", 1.94, 1.12, -1.0], ["Cd", -2.7, -0.33, 0.49], ["Cd", 0.49, -0.32, -2.7], ["Cd", 0.43, 2.79, 0.42], ["S", 1.94, -1.86, 1.93], ["Cd", 0.47, -3.35, 0.47], ["Cd", 0.47, -0.38, 3.41], ["Cd", 3.41, -0.38, 0.47], ["S", -4.01, 1.12, -1.06], ["S", -1.05, 1.12, -4.02], ["Cd", -2.49, 2.56, -2.5], ["S", -1.06, 4.09, -1.07], ["S", -3.98, -1.87, 1.94], ["S", 1.94, -1.87, -3.99]], "0": [["S", -1.92, -1.11, -1.12], ["S", 1.13, -1.1, 1.93], ["S", 1.13, 1.95, -1.12], ["Cd", -0.39, -2.65, 0.39], ["Cd", -0.37, 0.41, -2.66], ["Cd", 2.67, 0.41, 0.38], ["S", -1.88, 1.89, 1.88], ["Cd", -3.3, 0.4, 0.38], ["Cd", -0.38, 0.4, 3.31], ["Cd", -0.38, 3.33, 0.39], ["S", 1.1, -4.06, -1.09], ["S", 1.11, -1.09, -4.06], ["S", 4.07, -1.09, -1.1], ["Cd", 2.53, -2.5, -2.52], ["S", -1.87, -4.02, 1.88], ["S", -1.87, 1.89, -4.03]]}}}, "notes": {"on all the methods": ["Charges from +4 to 0 were calculated, in a supercell of 54 atoms whose images lie 12.5 Å apart. There, at one mean-value k-point, away from Γ, VASP relaxed 110 defect structures with PBEsol, and then, with r²SCAN, the best at each charge that the defect held. A relaxation stops, often at its first step in the second functional, once it is predicted to gain under 4 meV more in the first or 8 meV in the second (16 after its first step), and that gain is counted. One that runs out of steps may have up to 50 meV left. The size correction (after Kumagai and Oba) uses a static permittivity of 9.1. Of the structures in PBEsol, 84 began from random places, at charges of +3, +2, +1 and 0, and one of these came to no usable end. An earlier best structure at each such charge was also relaxed further in PBEsol, towards a tolerance of 0.2 meV. Where PBEsol left other forms near the best there, the lowest few were relaxed in r²SCAN too. That stage found no clearly lower state that is counted. Since the first supercell's size can decide between close structures, five more of them, at charges of +1 and 0, were relaxed in r²SCAN in a larger one too. No clearly lower state came of that.", "Only its likeliest places and some random ones were calculated, so a lower one may have been missed.", "A guest that takes a host atom's site, and leaves that atom between the others, can count as this defect too, but the search often misses such forms. The values aren't compared with those of the two as separate defects, which may cost less.", "Only the nearest neighbours are listed, so longer bonds may be left out.", "Every value leaves out spin–orbit coupling, which in r²SCAN narrows the host's gap by 0.02 eV (1%).", "The host was relaxed with its symmetry kept. On a coarser k-mesh that both codes took, VASP's gap with the supercell's PAW files differs from our DFT code's in HSE06 by −0.006 eV (−0.3%), and in DD-RSH-CAM by +0.008 eV (+0.3%).", "DD-RSH-CAM's share of exact exchange comes from the electronic permittivity in r²SCAN, and wasn't made self-consistent. Fitted to the screening in the random-phase approximation on r²SCAN's bands, its inverse range is 1.23 Å⁻¹.", "The search can still miss a lower structure. In 91 settled defects of a random sample, twelve further random starting structures at each charge that they held lowered the least energy at some Fermi level by over 0.1 eV in 11, in r²SCAN's first supercell. The median of those falls was 0.4 eV (17% of the gap), and the largest 1.9 eV. Counting unstable charges too, 27 of 424 states fell by over 0.1 eV. This record's search had one more round than was tested there, and how often that still misses a structure wasn't measured.", "To scale any error here, 0.1 eV is 4.7% of this crystal's gap in HSE06. The tests and other runs of ours that the methods' notes cite mostly used earlier builds of the programs."], "on r²SCAN": ["Aligned by the mean electrostatic potential, HSE06's valence-band top lies 0.39 eV below r²SCAN's, and its conduction-band bottom 0.19 eV above r²SCAN's, whose gap is 1.53 eV with the supercell's settings. Unless it is said below, a deep level stays put while those edges move, so its depth changes by that edge's shift.", "With r²SCAN, VASP also relaxed the states that are stable or nearly so in a larger supercell, of 128 atoms whose images lie 16.6 Å apart, and corrected them likewise. That changed their energies by +0.01 eV at +2, +0.02 eV at +1 and +0.01 eV at 0. The results include those changes, while the structures and the relaxation that follows a capture are the first cell's. Any other charge takes the change of the nearest one that was repeated. Counting from the valence-band top, the first cell alone gave (+2/+1) at 0.19 eV; (+1/0) at 0.97 eV.", "At a charge of +2, with two unpaired electrons and 45% of the atoms' spin on one Pd, it has 3 S at 2.37 Å and 3 Cd at 2.84 Å. At a charge of +1, with one unpaired electron and 56% of the atoms' spin on one Pd, it has 3 S at 2.38 to 2.46 Å and 3 Cd at 2.76 to 2.85 Å. At a charge of 0, it has 3 S at 2.49 to 2.51 Å and 3 Cd at 2.72 Å.", "From its element at 0 K, whatever else that would form, it costs 0.14 eV less.", "At a charge of +1 the defect can capture an electron from the conduction-band bottom, which frees 1.15 eV. The atoms then move, by 2.8 amu^½ Å in mass-weighted distance, and give 0.35 eV to phonons, so the emission peaks at 0.80 eV. Of that relaxation, 0.12 eV is the correction for the cell's size, mostly for the ions' polarisation beyond it. The motion and its forces are only those within the cell. By the forces that set off that motion, the phonons' mean energy is 26 meV, and so the Huang–Rhys factor is 14. That makes the band 0.23 eV wide at half its height in the cold, and 0.33 eV at 300 K. The two states' parabolas cross 0.46 eV up, which is the classical barrier to capture without light. Any error in HSE06's gap passes into these energies. The two charges' structures weren't found in matching places and orientations, and copies that are alike in the crystal can differ in energy in this supercell at its one k-point. So the final state was relaxed again from its copy nearest the initial structure, and ended 0.08 eV higher. The forces lead towards that copy, so the relaxation and distance above are to it. Stiff modes rule the phonons' mean energy, so the Huang–Rhys factor is a lower bound. This isn't the light of a transition within Pd's own d or f shells, which wasn't calculated. In our tests of an earlier version of this method in GaN, emission peaks were 0.15 to 0.9 eV too low, or 4 to 26% of its gap.", "Where Pd has a partly filled d or f shell, its levels are less sure, since r²SCAN misplaces such a shell. No run was made at a negative charge, since the search stops where PBEsol shows no level of the defect's own for more electrons, so such a state isn't ruled out. That near the valence-band top, and at so high a charge, (+2/+1) may not lie in the gap at all, given the error of the correction for the cell's size.", "With the Fermi level at the valence-band top, the formation energy is 2.25 eV at a charge of +4. By these runs that charge is never stable, and in a larger cell the defect may not keep it.", "At a charge of +3, where it isn't stable, the last carriers may be the band's own, which only so small a cell holds near the defect. The size correction reaches 1.7 eV in the first supercell, so the energy at a charge of +3 is less sure. The level (+2/+1) lies inside r²SCAN's own valence band, and would leave the gap if it moved with that edge to HSE06's.", "The chemical potentials rest on energies at 0 K in r²SCAN, by our DFT code, of the elements, the host and any competing phases, each relaxed within its symmetry and searched for lower magnetic states in small cells. Those phases were picked from lists of known and predicted crystals by earlier calculations and learned potentials' estimates, so one may have been missed. Unmeasured cells that seem to be only the host with a little of the guest weren't counted.", "The potentials depend on a compound of which our lists have no measured structure. If it isn't really so stable, the defect would usually cost less."], "on HSE06": ["Our DFT code then relaxed the perfect cell and six of the defect's structures in HSE06, on the same lattice. The perfect cell's atoms hardly moved. The valence-band top is the perfect cell's highest level, moved by HSE06's step from its k-point to the true top, and the gap of 2.1 eV is HSE06's by our DFT code.", "At each structure's end our DFT code searched for a lower electronic state, with the net spin free. The atoms were held in that search, so it can miss a state that is lower only once they have moved. For the states that count it found none more than 0.03 eV lower.", "At a charge of +1 the defect was also relaxed from the structure and spin that it has in DD-RSH-CAM, which gave no clearly lower state that it holds tightly.", "With r²SCAN, VASP also relaxed the states that are stable or nearly so in a larger supercell, of 128 atoms whose images lie 16.6 Å apart, and corrected them likewise. That changed their energies by +0.01 eV at +2, +0.02 eV at +1 and +0.01 eV at 0. HSE06 wasn't run in that cell, and its energies at those charges are given the same changes. Any other charge takes the change of the nearest one that was repeated.", "As the Fermi level rises through the gap, the defect's charge goes from +2 to +1, then 0. (+2/+1) lies 0.03 eV above the valence-band top and 2.07 eV below the conduction-band bottom. (+1/0) lies 0.94 eV above the valence-band top and 1.17 eV below the conduction-band bottom. No negative state was found to be stable in the gap.", "Counting from the valence-band top, the study from r²SCAN's energies, in the same gap, has (+2/+1) at 0.20 eV; (+1/0) at 0.95 eV.", "At a charge of +2, with two unpaired electrons and 39% of the atoms' spin on one Pd, it has 3 S at 2.34 Å. At a charge of +1, with one unpaired electron and 52% of the atoms' spin on one Pd, it has 3 S at 2.37 to 2.44 Å and 3 Cd at 2.77 to 2.88 Å. At a charge of 0, it has 3 S at 2.49 to 2.51 Å and 3 Cd at 2.72 Å.", "In HSE06 some of the charge is in a band at a charge of +4 and +3, so those are left out.", "The defect's own relaxation in HSE06 gained 0.02 eV at +2, 0.01 eV at +1 and 0.00 eV at 0.", "At a charge of +1 the defect can capture an electron from the conduction-band bottom, which frees 1.17 eV. The atoms then move, by 3.0 amu^½ Å in mass-weighted distance, and give 0.42 eV to phonons, so the emission peaks at 0.75 eV. Of that relaxation, 0.13 eV is the correction for the cell's size, mostly for the ions' polarisation beyond it. The motion and its forces are only those within the cell. By the forces that set off that motion, the phonons' mean energy is 27 meV, and so the Huang–Rhys factor is 15. That makes the band 0.25 eV wide at half its height in the cold, and 0.36 eV at 300 K. The two states' parabolas cross 0.34 eV up, which is the classical barrier to capture without light. Any error in HSE06's gap passes into these energies. The two charges' structures weren't found in matching places and orientations, and copies that are alike in the crystal can differ in energy in this supercell at its one k-point. So the final state was relaxed again from its copy nearest the initial structure, and ended 0.07 eV higher. The forces lead towards that copy, so the relaxation and distance above are to it. Stiff modes rule the phonons' mean energy, so the Huang–Rhys factor is a lower bound. This isn't the light of a transition within Pd's own d or f shells, which wasn't calculated. This hybrid's light, as it's calculated here, wasn't checked against measurement.", "Where Pd has a partly filled d or f shell, its levels are less sure, since its starting structures and spins come from semilocal functionals, and a hybrid too can misplace such a shell. No run was made at a negative charge, since the search stops where PBEsol shows no level of the defect's own for more electrons, so such a state isn't ruled out. That near the valence-band top, and at so high a charge, (+2/+1) may not lie in the gap at all, given the error of the correction for the cell's size.", "The search can miss holes that are trapped on separate anions, and the hybrid was given a further start for them only where its notes say so, on one choice of atoms. So a state with several holes may lie lower than any here, by some tenths of an eV or more, which would move or add levels on the valence band's side."], "on DD-RSH-CAM": ["Our DFT code then relaxed the perfect cell and six of the defect's structures in DD-RSH-CAM, on the same lattice. The perfect cell's atoms hardly moved. The valence-band top is the perfect cell's highest level, moved by DD-RSH-CAM's step from its k-point to the true top, and the gap of 2.7 eV is DD-RSH-CAM's by our DFT code. DD-RSH-CAM's share of exact exchange falls from 100% at short range to 18% at long range, which is the inverse of the crystal's electronic permittivity, and is half way between at 0.4 Å.", "At each structure's end our DFT code searched for a lower electronic state, with the net spin free. The atoms were held in that search, so it can miss a state that is lower only once they have moved. For the states that count it found none more than 0.03 eV lower.", "At a charge of +1 the defect was also relaxed from the structure and spin that it has in HSE06, which gave no clearly lower state that it holds tightly.", "With r²SCAN, VASP also relaxed the states that are stable or nearly so in a larger supercell, of 128 atoms whose images lie 16.6 Å apart, and corrected them likewise. That changed their energies by +0.01 eV at +2, +0.02 eV at +1 and +0.01 eV at 0. DD-RSH-CAM wasn't run in that cell, and its energies at those charges are given the same changes. Any other charge takes the change of the nearest one that was repeated.", "As the Fermi level rises through the gap, the defect's charge goes from +2 to +1, then 0. (+2/+1) lies 0.19 eV above the valence-band top and 2.49 eV below the conduction-band bottom. (+1/0) lies 1.42 eV above the valence-band top and 1.26 eV below the conduction-band bottom. No negative state was found to be stable in the gap.", "Counting from the valence-band top, the study from r²SCAN's energies, in HSE06's gap of 2.1 eV, has (+2/+1) at 0.20 eV; (+1/0) at 0.95 eV. That puts (+2/+1) 1.90 eV and (+1/0) 1.15 eV below HSE06's conduction-band bottom.", "At a charge of +2, with two unpaired electrons and 44% of the atoms' spin on one Pd, it has 3 S at 2.33 Å. At a charge of +1, with one unpaired electron and 67% of the atoms' spin on one Pd, it has 3 S at 2.41 to 2.48 Å and 2 Cd at 2.84 Å. At a charge of 0, it has 3 S at 2.48 to 2.51 Å and 3 Cd at 2.72 Å.", "In DD-RSH-CAM some of the charge is in a band at a charge of +4 and +3, so those are left out.", "The defect's own relaxation in DD-RSH-CAM gained 0.04 eV at +2, 0.04 eV at +1 and 0.01 eV at 0.", "At a charge of 0 the defect can capture a hole from the valence-band top, which frees 1.42 eV. The atoms then move, by 3.2 amu^½ Å in mass-weighted distance, and give 0.44 eV to phonons, so the emission peaks at 0.98 eV. Of that relaxation, 0.14 eV is the correction for the cell's size, mostly for the ions' polarisation beyond it. The motion and its forces are only those within the cell. By the forces that set off that motion, the phonons' mean energy is 26 meV, and so the Huang–Rhys factor is 17. That makes the band 0.25 eV wide at half its height in the cold, and 0.37 eV at 300 K. The two states' parabolas cross 0.54 eV up, which is the classical barrier to capture without light. Any error in DD-RSH-CAM's gap passes into these energies. Stiff modes rule the phonons' mean energy, so the Huang–Rhys factor is a lower bound. This isn't the light of a transition within Pd's own d or f shells, which wasn't calculated. This hybrid's light, as it's calculated here, wasn't checked against measurement.", "Where Pd has a partly filled d or f shell, its levels are less sure, since its starting structures and spins come from semilocal functionals, and a hybrid too can misplace such a shell. No run was made at a negative charge, since the search stops where PBEsol shows no level of the defect's own for more electrons, so such a state isn't ruled out. That near the valence-band top, and at so high a charge, (+2/+1) may not lie in the gap at all, given the error of the correction for the cell's size."]}, "run_times": ["HSE06 single point, with a search for lower states, in our DFT code, 2 runs (54 to 55 atoms): 126 to 304 s each on 8 vCPUs (AMD EPYC, Intel Xeon).", "HSE06 relaxation, with a search for lower states, in our DFT code, 8 runs (54 to 55 atoms): 255 to 3,126 s each on 8 vCPUs (AMD EPYC, Intel Xeon).", "HSE06 band edges of the host in our DFT code (2 atoms): 31 s on 16 vCPUs (Intel Xeon).", "DD-RSH-CAM single point, with a search for lower states, in our DFT code, 2 runs (54 to 55 atoms): 576 to 1,563 s each on 8 vCPUs (AMD EPYC, Intel Xeon).", "DD-RSH-CAM relaxation, with a search for lower states, in our DFT code, 8 runs (54 to 55 atoms): 289 to 5,274 s each on 8 vCPUs (AMD EPYC, Intel Xeon).", "DD-RSH-CAM band edges of the host in our DFT code (2 atoms): 38 s on 16 vCPUs (Intel Xeon).", "HSE06 single point of a reference in our DFT code (1 atoms): 12 s on 8 vCPUs (AMD EPYC).", "r²SCAN single point, with a search for lower states, in our DFT code, 4 runs (54 to 55 atoms): 43 to 152 s each on 8 vCPUs (AMD EPYC, Intel Xeon).", "r²SCAN single point of a reference in our DFT code (1 atoms): 3 s on 8 vCPUs (AMD EPYC).", "G₀W₀ of the host in our DFT code (2 atoms): 7 s on 16 vCPUs (AMD EPYC).", "G₀W₀ of a doped supercell in our DFT code (55 atoms): 182 s on 16 vCPUs (Intel Xeon)."]}